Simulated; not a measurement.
{"formula": "C3HClS3", "space_group": "P2_1/c", "property": "electric field gradients and quadrupole couplings", "method": {"name": "r²SCAN+rVV10", "program": "dft", "known_error": "In our tests on 74 crystals, 83 quadrupole couplings of various elements lay typically 10% from the measured ones, and within 25% four times in five, though small ones can be far off."}, "notes": ["The gradients are for atoms at rest. Vzz is the tensor's principal value of largest size. A coupling is the size of eQVzz/h, for the isotope's tabulated quadrupole moment Q (Stone, IAEA, INDC(NDS)-0833, 2021). A site's number counts its element's sites in the structure's order.", "Our tests had no ²H. Where water or a CH₃, NH₃ or NH₄ group turns, a measured coupling is an average, and can be far smaller.", "The remaining notes are on the crystal's structure and ground state.", "In a crystal of molecules, the gap in r²SCAN+rVV10 was typically 35 to 45% narrower than by G₀W₀ in our tests."], "caution": "Some of these results are doubtful; see the notes after them.", "values": {"sites": {"C1": {"Vzz_1e21_V_per_m2": -1.96, "asymmetry": 0.19}, "C2": {"Vzz_1e21_V_per_m2": 2.59, "asymmetry": 0.25}, "C3": {"Vzz_1e21_V_per_m2": -1.91, "asymmetry": 0.42}, "H": {"Vzz_1e21_V_per_m2": 2.85, "asymmetry": 0.07, "isotope": "2H", "quadrupole_coupling_size_MHz": 0.197, "highest_NQR_line_MHz": 0.151}, "S1": {"Vzz_1e21_V_per_m2": 17.9, "asymmetry": 0.69, "isotope": "33S", "quadrupole_coupling_size_MHz": 30.0, "highest_NQR_line_MHz": 16.2}, "S2": {"Vzz_1e21_V_per_m2": 17.8, "asymmetry": 0.63, "isotope": "33S", "quadrupole_coupling_size_MHz": 29.9, "highest_NQR_line_MHz": 15.9}, "S3": {"Vzz_1e21_V_per_m2": 18.4, "asymmetry": 0.96, "isotope": "33S", "quadrupole_coupling_size_MHz": 30.9, "highest_NQR_line_MHz": 17.6}, "Cl": {"Vzz_1e21_V_per_m2": 37.9, "asymmetry": 0.07, "Vzz_axis": "towards a neighbouring C", "isotope": "35Cl", "quadrupole_coupling_size_MHz": 74.9, "highest_NQR_line_MHz": 37.5}}}, "structure": {"cell": {"a": 3.94, "b": 10.646, "c": 13.51, "beta": 96.09}, "sites": [["C", "4e", 0.1101, 0.1516, 0.3932], ["C", "4e", 0.1176, 0.2046, 0.4838], ["C", "4e", 0.2068, 0.6353, 0.6353], ["H", "4e", 0.2196, 0.0617, 0.3771], ["S", "4e", 0.0768, 0.6499, 0.509], ["S", "4e", 0.0904, 0.7372, 0.2038], ["S", "4e", 0.415, 0.5115, 0.6844], ["Cl", "4e", 0.3035, 0.1385, 0.5921]], "relaxed_in": "r²SCAN+rVV10", "starting_structure": "a measured one from the Crystallography Open Database"}, "ground_state": {"method": "r²SCAN+rVV10", "program": "dft", "energy_above_hull_meV_per_atom": 301, "magnetic_order": "none"}, "notes_on_the_results": {"notes": ["Among the atoms of Cl, Vzz lies along 2 different directions.", "By Löwdin's projections, Cl's p orbital along the axis of Vzz holds 1.23 electrons, and the two across it 1.92 each on average. These counts move charge from anions to cations, so they compare only between sites with like neighbours, and to about 0.03 electron. In our tests such counts followed large changes of a gradient, but not always those of about 10%.", "Where the asymmetry is near 1, Vzz's sign and axis say little.", "The remaining notes are on the crystal's structure and ground state.", "Its volume ends 6% smaller than in the measured structure from which it began. The calculation leaves out thermal and zero-point expansion."]}, "run_times": {"this_property": ["r²SCAN+rVV10 single point with electric field gradients (32 atoms, 84 k-points): 15 s on 16 vCPUs (AMD EPYC).", "r²SCAN+rVV10 single point (32 atoms, 84 k-points): 20 s on 16 vCPUs (AMD EPYC).", "Together these used 9.3 vCPU-minutes."]}}